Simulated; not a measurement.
{"formula": "TlRhPaS3", "space_group": "Cmcm", "property": "orbital make-up of the electronic states", "method": {"name": "r²SCAN, with Löwdin's projections of the states", "program": "our DFT code", "known_error": "In our tests on 61 crystals, our DFT code and VASP agreed within 0.05 eV on a centre and 1 point on a share nine times in ten, but another choice of orbitals often changes a share by 10 to 60% of itself, and typically moves a centre by 0.1 eV, or by 0.3 for an early metal's d and 0.7 for a metal's p."}, "notes": ["Our DFT code projects the states on free atoms' orbitals, made orthogonal by Löwdin's method, and our own script averages over energy, so counts and shares are approximate.", "A shell's centre is the mean energy of the middle 80% of its filled states, over all its element's atoms, and its marks are the means around their 10% and 90% points. Its count includes its share of the bonds, so a formally empty shell has one too.", "Energies are from the Fermi level, and states are counted down to −12 eV, or −17 for Tl 6s, Tl 6p, Pa 6d and S 3p. A shell may have gaps between its marks, so its centre is a mean and needn't be a level. Weight in a distant band can pull a mark far out, and the centre too.", "In reality the 5f states of Pa are much changed by spin–orbit coupling and by correlation, which are left out, so their figures are only a rough guide.", "Densities of states are of both spins, and are converged to about 5%, except beside narrow peaks and in dips. Those at the Fermi level are averaged over about 0.1 eV, so beside a steep edge they take in its tail.", "The rest of the states lies in shells that aren't named, such as most elements' outer s, or in no orbital, as between the atoms. Most metals' empty p shells aren't projected on, so their neighbours' counts and shares take in part of that weight.", "The d shell of Pa is wide enough to take in part of the neighbours' states, so its weight in the filled states and at the Fermi level can be too high.", "These states are calculated without spin–orbit coupling, which would split Tl 6p.", "The remaining notes are on the crystal's structure and ground state.", "Few compounds of Pa have been made, so a missing competing phase is likelier than usual.", "r²SCAN puts the filled 5f levels of protactinium too high and the empty ones too low, which can close a gap."], "structure": {"cell": {"a": 3.729, "b": 14.629, "c": 10.195}, "sites": [["Tl", "4c", 0, 0.2476, 0.25], ["Rh", "4c", 0, 0.5337, 0.25], ["Pa", "4a", 0, 0, 0], ["S", "4c", 0, 0.9378, 0.25], ["S", "8f", 0, 0.3708, 0.5529]], "relaxed_in": "r²SCAN", "starting_structure": "a calculated one from the Alexandria database"}, "values": {"filled_shells": {"Tl 6s": {"electrons_per_atom": 1.9, "centre_eV": -5.07, "lower_mark_eV": -6.9, "upper_mark_eV": -2.6}, "Tl 6p": {"electrons_per_atom": 0.9, "centre_eV": null, "lower_mark_eV": null, "upper_mark_eV": -1.4}, "Rh 4d": {"electrons_per_atom": 8.1, "centre_eV": -2.49, "lower_mark_eV": -5.0, "upper_mark_eV": -0.6}, "Pa 6d": {"electrons_per_atom": 2.9, "centre_eV": null, "lower_mark_eV": null, "upper_mark_eV": -1.2}, "Pa 5f": {"electrons_per_atom": 1.7, "centre_eV": -1.77, "lower_mark_eV": -4.4, "upper_mark_eV": -0.5}, "S 3p": {"electrons_per_atom": 4.3, "centre_eV": -3.74, "lower_mark_eV": -5.7, "upper_mark_eV": -1.4}}, "states_at_the_fermi_level_per_eV_per_atom": 0.16, "mean_states_per_eV_per_atom_in_ranges_from_the_fermi_level": {"−1.5 to 0 eV": 0.6, "−0.3 to 0 eV": 0.15, "0 to 0.3 eV": 0.2, "0 to 1.5 eV": 1.16}, "shares_at_the_fermi_level_percent": {"Rh 4d": 53, "S 3p": 20, "Pa 5f": 18, "Pa 6d": 3, "Tl 6p": 1, "Tl 6s": 1, "the rest": 3}, "states_at_the_fermi_level_per_eV_per_atom_of_its_element": {"Tl 6s": 0.009, "Tl 6p": 0.013, "Rh 4d": 0.5, "Pa 6d": 0.033, "Pa 5f": 0.17, "S 3p": 0.062}}, "ground_state": {"method": "r²SCAN", "program": "our DFT code", "energy_above_hull_meV_per_atom": 0, "magnetic_order": "none"}, "notes_on_the_results": {"notes": ["Part of Tl 6p lies far down, among the s bands, which pull its lower mark down to −13.1 eV, and can pull its centre too, which comes out at −5.16 eV, so neither is given as a value.", "Part of Pa 6d lies far down, among the s bands, which pull its lower mark down to −13.4 eV, and can pull its centre too, which comes out at −4.77 eV, so neither is given as a value.", "Within 1.5 eV of the Fermi level the density of states, per eV and atom and averaged over about 0.1 eV, is highest (3.29) at +1.15 eV. It stays above half of that from +0.98 to +1.43 eV. Within 1.5 eV of the Fermi level it is lowest (0.15) at −0.10 eV."]}, "run_times": {"this_property": ["Our DFT code, r²SCAN single point with density of states (12 atoms, 400 k-points, 2,268-point k-mesh for the density of states): 69 s on 16 vCPUs (Intel Xeon)."]}}